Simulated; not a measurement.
{"formula": "Mg3Rh2Cd3", "space_group": "P-62m", "property": "optical response and colour of a metal", "method": {"name": "r²SCAN", "program": "dft", "known_error": "In our tests on 21 metals, its reflectance near 633 nm missed the measured one by 4 percentage points in the median, but by 19 to 28 in copper, TiN and AuAl₂, and in an earlier test by 38 in VN."}, "notes": ["The spectrum is that of independent particles, without local fields or spin–orbit coupling. The free electrons' damping isn't calculated, but taken as 0.1 eV. The transitions between bands are smeared by 0.1 eV, and their lifetimes, which would smooth peaks and dips, are left out.", "A reflectance is a flat surface's at normal incidence, and the colour is that of its mirror reflection in daylight. They and ε are means over polarisations. The film is free-standing and has that mean ε, and the sunlight is AM1.5G. The sphere is far smaller than the wavelength, and a value for a range is a mean over photon energy. The dip is the lowest clear local minimum from 390 to 750 nm, and its place is only rough.", "The lowest plasmon is taken as the first energy at which ε₁ rises through zero with an ε₂ under 2, or under 5 if that zero is sharp. The strongest peak of energy loss can lie far higher. Over 8 eV ε₁ often grazes zero, so the plasmon can be many eV wide, and another zero could have counted. Its energy hasn't been tested against measurement."], "values": {"unscreened_plasma_energy_of_free_electrons_eV": 5.63, "least_unscreened_plasma_energy_over_polarisations_eV": 4.37, "polarisation_of_plasmon_and_onset": "across c", "lowest_plasmon_eV": 9.24, "interband_onset_eV": null, "reflectance_percent": {"450 nm": 53, "550 nm": 61, "633 nm": 65, "650 nm": 65}, "permittivity_at_633_nm": {"ε1": -10, "ε2": 17}, "dip_in_reflectance": {"wavelength_nm": 450, "reflectance_percent": 53}, "interband_ε2": {"0.5 eV": 77, "0.75 eV": 53, "1 eV": 21, "1.25 eV": 15, "1.5 eV": 22, "2 eV": 16, "3 eV": 16, "5 eV": 3.6}, "plasmonic_quality_−ε1/ε2_at_633_nm": 0.59, "colour_CIELAB": {"L*": 83, "a*": 1, "b*": 6, "C*": 6}, "sunlight_absorbed_by_an_opaque_piece_percent": 32, "daylight_through_a_10_nm_film_percent": 29, "width_of_hyperbolic_range_eV": 0.0, "absorption_of_a_small_sphere_in_water_um2_per_um3": {"400 to 700 nm": 17, "700 to 1350 nm": 4.8}, "mean_interband_ε2_from_800_to_2500_nm": 34}, "structure": {"cell": {"a": 7.265, "c": 3.174}, "sites": [["Mg", "3f", 0.4204, 0, 0], ["Rh", "2d", "1/3", "2/3", 0.5], ["Cd", "3g", 0.7637, 0, 0.5]], "relaxed_in": "r²SCAN", "starting_structure": "a calculated one from the Alexandria database"}, "ground_state": {"method": "r²SCAN", "program": "dft", "energy_above_hull_meV_per_atom": 22, "magnetic_order": "none"}, "notes_on_the_results": {"notes": ["The free electrons' plasma energy is 5.63 eV (6.2 across c and 4.4 along c). The plasmon is given for light polarised across c, where the crystal conducts best. With the transitions between bands, the lowest plasmon lies at 9.24 eV, where that polarisation's ε₁ rises through zero and ε₂, with the free electrons' part, is 1.5.", "Up to 8 eV, the mean ε₂ of the transitions between bands has local peaks of 22 at 1.6 eV and 16 at 3.0 eV. For light polarised across c, the ε₂ of the transitions between bands is already over 1 at 0.3 eV, the lowest energy that is looked at, so no onset is given. A clear window, in which it stays under 1 just above the plasmon, is looked for only where the plasmon lies under 5 eV.", "At 633 nm, by axis, ε is −15 + 17i across c and −1.3 + 17i along c. Depending on the polarisation, it reflects 71% across c and 53% along c, a contrast of 18 points.", "The absorption of a small sphere of it in water has no strong, clear peak between 0.5 and 5 eV, but rises to 144 μm² per μm³ by 5 eV. The sphere's plasmon needs ε₁ near −3.5 and a small ε₂.", "From 2.10 eV to 2.94 eV, ε₁ is negative for one polarisation and positive for another, and that is the widest of several such stretches. But to count as hyperbolic it has to be larger in size than ε₂ in both, and no such range is 0.05 eV wide. Within that stretch it comes nearest at 2.80 eV, where ε is −5.8 + 12i across c and 5.7 + 17i along c."]}, "run_times": {"this_property": ["r²SCAN single point with independent-particle optics (8 atoms, 504 k-points, 117 bands, k·p interpolation between the k-points): 99 s on 4 vCPUs (Intel Xeon)."]}}